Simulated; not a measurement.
{"formula": "Tl3TaS4", "space_group": "I-43m", "property": "lattice thermal conductivity", "of": {"temperature_K": 300}, "method": {"name": "harmonic phonons by finite displacements in r²SCAN+rVV10", "program": "Our DFT code for the forces and phonopy 4.13 for the interpolation, with our own scripts for the force constants and sums", "known_error": "In our tests of r²SCAN, 11 of 136 crystals with a measured structure had an imaginary mode, and in 7 crystals whose lowest mode was at 20i to 73i cm⁻¹, VASP's lay within 9 cm⁻¹ of it."}, "notes": ["The vibrations are calculated without spin–orbit coupling, which can shift them with such heavy atoms.", "The remaining notes are on the crystal's structure and ground state.", "The gap in r²SCAN+rVV10 is typically 20 to 30% too narrow, by our tests.", "With spin–orbit coupling a gap in r²SCAN+rVV10 is usually too narrow, so it needn't be nearer the real one than the gap without."], "caution": "Some of these results are doubtful; see the notes after them.", "structure": {"cell": {"a": 7.652}, "sites": [["Tl", "6b", 0, 0.5, 0.5], ["Ta", "2a", 0, 0, 0], ["S", "8c", 0.1718, 0.1718, 0.1718]], "relaxed_in": "r²SCAN+rVV10", "starting_structure": "a measured one from the Crystallography Open Database"}, "values": {"conductivity_W_per_m_K": null}, "ground_state": {"method": "r²SCAN+rVV10", "program": "our DFT code", "energy_above_hull_meV_per_atom": 0, "magnetic_order": "none"}, "notes_on_the_results": {"notes": ["No conductivity was calculated, since the Boltzmann equation needs every phonon to be real.", "There are imaginary modes at 2 of the 8 wavevectors that were calculated. The lowest calculated mode is 7i cm⁻¹ at H. It has 95% of its kinetic energy on Tl. Tl moves furthest. So the crystal would probably distort at 0 K, unless zero-point motion prevents it. Heat can make such a structure stable, which harmonic phonons can't show."]}, "run_times": {"this_property": ["Our DFT code, r²SCAN+rVV10 single point, 5 runs (8 atoms, 4×4×4 k-mesh): 9 to 15 s each on 4 vCPUs (AMD EPYC), summing to 67 s.", "Our DFT code, r²SCAN+rVV10 single point, 45 runs: from 8 s (16 atoms, 32 k-points) to 19 s (32 atoms, 16 k-points) on 16 vCPUs (AMD EPYC), summing to 12 min.", "Our DFT code, r²SCAN DFPT permittivity and Born charges with their ground state (8 atoms, 4×4×4 k-mesh, further k-points of its own for the field's response): 15 s on 4 vCPUs (AMD EPYC).", "phonopy, phonon spectrum and thermal properties from given force constants (8 atoms): 2 s on 4 vCPUs (AMD EPYC).", "phonopy, phonon density of states from given force constants (8 atoms): 2 s on 4 vCPUs (AMD EPYC).", "Together these used 3.2 vCPU-hours."]}}